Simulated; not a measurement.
{"formula": "LaB4", "space_group": "P4/mbm", "property": "relaxed structure and ground state", "method": {"name": "r²SCAN+D4", "program": "dft", "in_general": "The crystal is relaxed with density functional theory in a plane-wave PAW code, using r²SCAN+D4, with spin. That is r²SCAN, a meta-GGA functional, with the D4 correction for dispersion forces. DFT starts from a learned potential's guess (PET-MAD or PET-OMat) where that lies near the starting structure, and from the starting structure too where the guess goes far. A few collinear magnetic orders are tried wherever a moment survives, and the relaxation keeps the starting symmetry unless such an order lowers it. All this is at 0 K, for perfectly ordered crystals, without zero-point energy, spin–orbit coupling or a Hubbard U. D4 adds an attraction between pairs of atoms, whose strength goes by their elements, their numbers of neighbours and their estimated charges, and a term for triples. For many elements the pairs' strength can change abruptly with the number of neighbours, which put steps of up to 40 meV per atom in the energies of their measured crystals as we scaled the cells. Such steps turned up with Be, Na, Mg, K, Ca, Cr, Mn, Fe, Co, Ni, Rb, Sr, Tc, Ru, Pd, In, Sn, Cs, Ba, Eu, Re, Os, Tl and Pb, though seldom with some of them. Smaller ones, of up to about 7 meV per atom, also turned up with some of the other elements, most often Mo and W."}, "structure": {"cell": {"a": 7.299, "c": 4.173}, "sites": [["La", "4g", 0.1834, 0.6834, 0], ["B", "4e", 0, 0, 0.2062], ["B", "4h", 0.4111, 0.9111, 0.5], ["B", "8j", 0.0389, 0.173, 0.5]], "relaxed_in": "r²SCAN+D4", "starting_structure": "a measured one from the Crystallography Open Database", "before_relaxation": {"space_group": "P4/mbm", "cell": {"a": 7.324, "c": 4.181}, "sites": [["La", "4g", 0.1834, 0.6834, 0], ["B", "4e", 0, 0, 0.2088], ["B", "4h", 0.4116, 0.9116, 0.5], ["B", "8j", 0.0394, 0.1743, 0.5]]}}, "values": {"volume_Å3_per_atom": 11.12, "density_g_per_cm3": 5.44, "formation_energy_eV_per_atom": -0.644, "band_gap_eV": 0.0, "magnetic_order": "none"}, "measured": ["Measured at an unlisted temperature: a = 7.324 Å and c = 4.181 Å (Kato et al., Acta Crystallographica B, 1974; COD 2105437). The relaxed volume is 0.9% smaller. In the measured cell, the relaxed fractional coordinates put every atom within 0.02 Å of its measured place."], "notes_on_the_results": {"notes": ["Relaxed LaB₄: space group P4/mbm, 20 atoms in the primitive cell, 11.12 Å³ per atom, 5.44 g/cm³", "Neighbours: La has 18 B at 2.81 to 3.14 Å and 5 La (4 at 3.78 and 1 at 3.79 Å). B1 has 5 B (1 at 1.72 and 4 at 1.78 Å) and 4 La at 2.81 Å. B2 has 3 B (2 at 1.78 and 1 at 1.83 Å) and 6 La (4 at 2.96 and 2 at 3.14 Å). B3 has 5 B (3 at 1.78 and 2 at 1.83 Å) and 4 La (2 at 2.84 and 2 at 2.91 Å).", "Formation energy: −0.644 eV per atom, from double hcp La (space group P6_3/mmc) and α-rhombohedral B (space group R-3m).", "Magnetism: no moments survive from a start with parallel spins.", "Band gap (r²SCAN+D4): none, as the valence and conduction bands overlap, by at least 0.65 eV. The density of states at the Fermi level, averaged over about 0.1 eV, is 0.11 per eV per atom."]}, "run_times": {"this_calculation": ["r²SCAN+D4 single point, 3 runs (20 atoms): from 6 s (160 k-points, light settings) to 18 s (54 k-points, spin-polarised) on 4 vCPUs, summing to 34 s.", "r²SCAN+D4 single point (20 atoms, 384 k-points): 8 s on 16 vCPUs (AMD EPYC).", "r²SCAN+D4 relaxation (20 atoms, 160 k-points, 5 steps): 5 s on 16 vCPUs (AMD EPYC).", "r²SCAN+D4 single point with band energies, 2 runs (20 atoms, 192 k-points): 15 s (bands at 128 k-points) and 59 s (bands at 323 k-points) on 16 vCPUs.", "r²SCAN+D4 single point with band energies, 2 runs (20 atoms, 192 k-points): 13 s (bands at 17 k-points) and 15 s (bands at 15 k-points) on 4 vCPUs (AMD EPYC).", "Together these used 27 vCPU-minutes."]}}